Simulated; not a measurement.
{"formula": "Hf3ZrO8", "space_group": "I-42m", "property": "vacancy", "of": {"defect": "Hf vacancy", "charge": 0}, "method": {"name": "r²SCAN supercell, relaxed in a fixed cell", "program": "dft", "known_error": "In 25 pure metals the vacancy's energy was 0.3 eV from the measured one on average and up to 1.1 eV off, and five vacancies other than O's in compounds with a gap were 0.2 to 1.1 eV too low; no alloy or metallic compound was checked, and of magnetic compounds only two oxides, whose O vacancies were 0.3 and 0.9 eV too high."}, "notes": ["Those differ slightly, which adds to the error of any difference between the runs, and can by itself fail a check.", "Only the neutral defect was calculated, though in a crystal with a gap a charged one may cost less.", "An element's sites are numbered in the order in which the structure lists them.", "The values leave out spin–orbit coupling.", "The remaining notes are on the crystal's structure and ground state.", "The gap in r²SCAN is typically 20 to 30% too narrow, by our tests."], "values": {"formation_energy_with_its_atom_put_in_its_element_eV": null, "element_as": null, "change_of_net_moment_muB": null}, "structure": {"cell": {"a": 5.067, "c": 10.419}, "sites": [["Hf", "2a", 0, 0, 0], ["Hf", "4d", 0, 0.5, 0.25], ["Zr", "2b", 0, 0, 0.5], ["O", "8i", 0.2487, 0.2487, 0.0985], ["O", "8i", 0.2498, 0.2498, 0.3478]], "relaxed_in": "r²SCAN", "starting_structure": "an ordered model of a disordered alloy, made by putting other elements into a structure from the Materials Project or the Crystallography Open Database and relaxing it with the learned potential PET-OMat"}, "ground_state": {"method": "r²SCAN", "program": "dft", "energy_above_hull_meV_per_atom": 43, "magnetic_order": "none"}, "notes_on_the_results": {"notes": ["Its energy isn't settled. Of the 51 atoms over 5.1 Å away, it moves 16 by more than the 0.5 Å that is allowed. The largest such move is O's 0.79 Å, so the supercell may be too small for it, or the crystal unstable. The crystal itself has a lower form, into which the defect lets it relax. With the atom put back, the supercell of 96 atoms relaxes to 22 meV per atom under the crystal, or 2.12 eV in all. There O has moved furthest, by 0.75 Å, and to within 0.1 Å the space group is P2_1. In a supercell of 96 atoms that repeats every 10.1 Å, the calculation gave 15.86 eV for the vacancy on Hf2, against hcp Hf (space group P6_3/mmc). The vacancy is set against the supercell relaxed without it, which lies 2.12 eV under the undistorted crystal. The cell's net moment changed by 2.00 μB. A lone vacancy's energy in this crystal may be very different, so nothing here counts as a value. A learned potential (PET-OMat) gave DFT its first guess. Six further starting structures for DFT, on one of the sites, had a new bond or two between the vacancy's anions. Those gave no clearly lower form."]}, "run_times": {"this_property": ["The learned potential PET-OMat, relaxations of a supercell with a vacancy (95 atoms, 2 defect positions): 2.6 min on 16 vCPUs (AMD EPYC).", "r²SCAN relaxation in a fixed cell, 23 runs (9 k-points): from 60 s (95 atoms, 8 steps) to 6.2 min (95 atoms, 27 steps) on 16 vCPUs (AMD EPYC), summing to 86 min.", "r²SCAN single point, 35 runs: from 47 s (95 atoms, 9 k-points, spin-polarised) to 3.2 min (95 atoms, 16 k-points, spin-polarised) on 16 vCPUs, summing to 57 min.", "r²SCAN single point, 2 runs (12 atoms): 10 s (72 k-points) and 12 s (128 k-points) on 4 vCPUs (AMD EPYC).", "r²SCAN single point, 4 runs (95 atoms, 9 k-points, spin-polarised): 3.5 to 4.6 min each on 16 vCPUs (AMD EPYC), summing to 16 min.", "Together these used 43 vCPU-hours.", "Its runs, timed or not, include those on the perfect crystal, but not any shared ones behind its element's energy."]}}